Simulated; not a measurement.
{"formula": "Hf3V8In", "space_group": "R3m", "property": "magnetic ground state among collinear orders", "method": {"name": "r²SCAN", "program": "dft", "known_error": "On metals of V to Ni other than oxides and halides in our tests, it told rightly whether a magnet has a net moment or is an antiferromagnet in 82 of 96, made strong magnets' net moments 14% too large on average, and gave moments to 13 of 22 that have no magnetic order. Its competing phases and elements may have used any of our builds. Put on one zero, their energies agreed within 0.13 meV per atom in nine of ten, but about one magnetic run in fifty ended in another state."}, "notes": ["The moments are spins alone, and a site's is that within a sphere whose radius is about 0.4 of its atom's shortest bond.", "A label such as Hf1 counts that element's sites, in the structure's order.", "The values with spin–orbit coupling rest on a further run, with no atom moved and the spins started along c. All the others leave it out.", "Moments that are too large can reverse the polarisation's sign, as they do in iron.", "In our tests r²SCAN made most magnetic metals' net moments too large, a few by over half. A weak moment can be several times too large, and even a large one may not be real."], "caution": "Some of these results are doubtful; see the notes after them.", "structure": {"cell": {"a": 5.213, "c": 25.399}, "sites": [["Hf", "3a", 0, 0, 0], ["Hf", "3a", 0, 0, 0.1231], ["Hf", "3a", 0, 0, 0.4978], ["V", "3a", 0, 0, 0.3127], ["V", "3a", 0, 0, 0.8091], ["V", "9b", 0.1619, 0.8381, 0.3954], ["V", "9b", 0.1654, 0.8346, 0.8926], ["In", "3a", 0, 0, 0.6238]], "relaxed_in": "r²SCAN", "starting_structure": "a calculated one from the Alexandria database"}, "values": {"magnetic_order": "ferrimagnetic", "kind_of_order_is_decided_in_this_method": true, "net_moment_μB_per_formula_unit": 1.06, "magnetisation_T": 0.062, "site_moments_μB": {"Hf1": 0.1, "Hf2": 0.12, "Hf3": 0.04, "V1": 1.48, "V2": 0.85, "V3": [0.72, -0.86], "V4": [1.39, -1.13]}, "spin_polarisation_at_fermi_level_percent": -6, "with_spin_orbit": {"sizes_of_spin_moments_μB": {"V": {"from": 0.73, "to": 1.48}}, "net_spin_moment_μB_per_formula_unit": 1.03}, "without_it_on_the_same_k_points": {"sizes_of_spin_moments_μB": {"V": {"from": 0.73, "to": 1.48}}, "net_spin_moment_μB_per_formula_unit": 1.04}, "list_of_orders": [{"order": "the ground state's order (spins opposed in 2/3 of the V3–V3 pairs at 2.53 Å, 2/3 of the V2–V4 pairs at 2.55 Å, 2/3 of the V1–V3 pairs at 2.58 Å and 2/3 of the V3–V4 pairs at 4.40 Å)", "energy_meV_per_magnetic_atom": -9.4}, {"order": "spins opposed in none of the V3–V3 pairs at 2.53 Å, 2/3 of the V2–V4 pairs at 2.55 Å, all of the V1–V3 pairs at 2.58 Å and 1/3 of the V3–V4 pairs at 4.40 Å", "energy_meV_per_magnetic_atom": -6.7}, {"order": "spins opposed in 2/3 of the V3–V3 pairs at 2.53 Å, 2/3 of the V2–V4 pairs at 2.55 Å, 2/3 of the V1–V3 pairs at 2.58 Å and 1/3 of the V3–V4 pairs at 4.40 Å", "energy_meV_per_magnetic_atom": -5.7}, {"order": "spins opposed in none of the V3–V3 pairs at 2.53 Å, all of the V2–V4 pairs at 2.55 Å, all of the V1–V3 pairs at 2.58 Å and none of the V3–V4 pairs at 4.40 Å (0.5 to 1.5 μB on V)", "energy_meV_per_magnetic_atom": 0}]}, "ground_state": {"method": "r²SCAN", "program": "dft", "energy_above_hull_meV_per_atom": 52}, "notes_on_the_results": {"notes": ["By their coarse meshes of k-points, the list's energies can be several meV off.", "The polarisation is averaged over about 0.1 eV, and is negative since it favours the minority spin.", "Spins are opposed in 2/3 of the V3–V3 pairs at 2.53 Å and in 2/3 of the V1–V3 pairs at 2.56 Å.", "This is the lowest state found from 49 collinear starts. The list's distances and energies, per V, are from rougher runs with fewer k-points, on the structure relaxed from parallel spins. With the two compared states relaxed and with the full k-points, this state lies 12.5 meV per V below the state that parallel spins led to. Some spins of a parallel start turned over by themselves, so there is no relaxed parallel state to compare with. The list leaves out further states, from −0.5 up.", "In its magnetic order, a distortion shifts atoms by up to 0.04 Å, which is averaged out in the structure that is given."]}}